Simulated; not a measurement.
{"material": "amorphous SiO₂/largely crystalline HfO₂ with an oxide layer of 75% V and 25% Dy", "family": "dipole layers between amorphous silica and largely crystalline hafnia", "design": {"dopant": "V", "codopant": "Dy", "share": 25}, "added_cations_1e14_per_cm2": {"Dy": 1.81, "V": 5.44}, "method": "Learned potentials made this structure. NEP89 quenched the two films, and PET-MAD relaxed them, and then, with every mass set to 25 u, melted the middle of the stack at 5000 K, held it at 3200 K for 4.5 ps, cooled it to 1400 K in 9 ps and then to 100 K, and relaxed it. r²SCAN in our DFT code at 500 eV (PAW, Γ point, dipole correction) then relaxed it for up to 12 steps, towards 0.12 eV/Å. Atoms tagged 0 stayed where the potentials put them, and those tagged 2 moved as one body. The undoped stacks' and crystalline oxides' values were calculated beforehand in our DFT code, with the same PAW files. A threshold shift is the vacuum step of a blank, which is the same stack with a layer of HfO₂, less this stack's. The learned potential is poor for open 4f shells, so it melted Y in place of Dy, and only the DFT relaxation tells the two apart. There Dy is trivalent, with its 4f electrons held in the core, so their levels are left out of the gap.", "check_against_measurements": "This method missed its check: for six elements, differences between mean shifts were 0.32 V off, where 0.25 was allowed and predicting no change gives 0.44. That supports a large change's direction, and not its size. The other quantities are unchecked. Measured with Dy alone, in other stacks: about −0.25 V from a 1 nm cap, of which an unknown share reached the interface (Van Elshocht et al., Journal of Vacuum Science and Technology B 27, 209, 2009). No measured shift was compared for V.", "limits": "There is no silicon channel, gate metal or fixed charge, and the layer was put at the interface by hand. The potentials have no explicit long-range electrostatics. PET-MAD's energies favour large dipoles more than r²SCAN's do, so it probably exaggerates differences between layers. The slab's free faces can set its gap. The melt's height is fixed by an assumed volume for each oxide, which the added thickness mostly repeats.", "note": "This is one small glass. Its step scatters from glass to glass by 0.6 to 1.2 V, depending on the layer, so only the mean of many is a prediction. A state's shares are as our DFT code divides it among the atoms, and another division would give other shares.", "caution": "Some of these results are doubtful; see the notes after them.", "zero_of_the_shifts": "The blank only adds HfO₂ to HfO₂, which should shift nothing, yet its vacuum step lies 0.26 ± 0.05 V from that of the stack with no layer, for an unknown cause. So the zero of these shifts is unsure by about that much, and those from the blank were mostly more negative than the measured ones. This layer's mean shift is negative from the blank and positive from the stack with no layer, so the calculation doesn't show which way it moves a threshold.", "threshold_shift_of_all_cells_V": {"mean": -0.246, "standard_error": 0.07, "cells": 124, "mean_from_the_stack_with_no_layer": 0.017}, "r2SCAN": {"vacuum_step_hafnia_less_silica_eV": -1.62, "slab_gap_eV": 1.827, "highest_filled_state_shares": {"O": 0.93, "Si": 0.0, "Hf": 0.04, "Dy": 0.02, "V": 0.01}, "lowest_empty_state_shares": {"O": 0.24, "Si": 0.01, "Hf": 0.0, "Dy": 0.0, "V": 0.75}, "threshold_shift_V": 0.076, "largest_force_left_eV_per_angstrom": 0.096, "dopants": {"Dy": {"effective_coordination_number": 5.46, "oxygen_bond_angstrom": 2.28, "share_of_its_oxygens_on_Si": 0.46, "share_of_its_oxygens_on_Hf": 0.54}, "V": {"effective_coordination_number": 3.68, "oxygen_bond_angstrom": 1.722, "share_of_its_oxygens_on_Si": 0.25, "share_of_its_oxygens_on_Hf": 0.54}}, "Si_O_Si_bridges": 42, "oxygens_on_one_Si": 12, "O_O_bonds": 0}, "structure_from_the_learned_potentials": {"cell_angstrom": [10.5, 10.5, 30.0], "elements": "O Si Si Si O O O Si O O O O O O O Si O O Si Si O O Si O O Si O O Si O Si O Si O Si O O O Si O O O O O Si Si O O O Si O O O O Si O O Si O O O O O Si O Si O Si Si Si O O O O O Hf O Hf O O Hf Hf Hf Hf Hf O O O Hf O O O O Hf O Hf O O O O O O O O O O O O O Hf O Hf Hf O Hf Hf O O O O Hf Hf O O O Hf O O Hf O Hf Hf Hf O O O Hf O O O O Hf O O O Dy O O O V Dy O O V V V O O O O O O O V V O O O O O", "tags": "11101010011010101100010010001110100001111110111101101010100001010011101011112111111121212122222122121222122212212221111121112221112222112212212111111111111111111111111111", "positions_angstrom": [[2.34, 9.978, 11.726], [6.45, 9.825, 10.383], [9.567, 10.08, 17.6], [6.634, 8.382, 7.541], [3.619, 1.85, 11.343], [3.826, 2.789, 8.856], [0.856, 5.104, 12.894], [9.465, 2.589, 8.309], [0.504, 2.255, 7.845], [9.053, 8.588, 14.322], [0.564, 8.693, 10.363], [0.215, 10.23, 7.803], [6.901, 8.851, 11.596], [9.564, 5.928, 6.122], [4.892, 10.256, 10.497], [0.152, 10.073, 6.167], [0.792, 6.112, 10.505], [7.579, 4.216, 11.264], [8.408, 1.641, 5.872], [4.251, 2.934, 7.317], [5.741, 6.997, 7.543], [7.462, 0.581, 10.444], [5.97, 5.375, 7.464], [7.142, 5.053, 6.4], [6.33, 6.436, 10.901], [5.689, 0.572, 6.134], [8.088, 7.968, 6.998], [10.138, 7.206, 8.432], [1.851, 5.616, 11.646], [0.919, 9.814, 13.954], [6.314, 4.879, 10.49], [8.391, 1.663, 7.507], [3.691, 3.226, 10.465], [6.766, 9.087, 8.984], [2.854, 0.858, 6.18], [1.548, 0.157, 5.508], [4.211, 0.313, 5.464], [1.288, 0.835, 9.988], [10.314, 7.295, 10.037], [2.381, 1.645, 14.103], [5.012, 4.054, 10.884], [9.956, 0.168, 11.554], [2.519, 4.276, 10.926], [4.683, 4.481, 7.017], [0.88, 10.129, 10.985], [7.876, 7.522, 14.622], [8.556, 6.342, 15.584], [9.351, 2.237, 9.884], [3.076, 2.492, 6.255], [7.632, 3.361, 12.625], [10.438, 4.548, 15.479], [6.43, 4.784, 8.9], [8.888, 7.226, 10.838], [9.149, 4.119, 7.913], [7.465, 7.345, 11.617], [2.651, 0.53, 7.79], [7.968, 10.094, 17.327], [9.586, 7.378, 6.899], [9.504, 0.503, 5.474], [8.792, 3.213, 5.474], [6.974, 1.133, 5.284], [4.358, 10.157, 13.068], [6.045, 9.573, 6.629], [3.862, 0.271, 11.679], [5.433, 1.809, 7.171], [8.686, 4.574, 6.419], [0.89, 7.407, 14.858], [8.821, 1.214, 11.034], [0.035, 8.815, 14.883], [1.196, 0.878, 8.424], [8.426, 2.005, 12.375], [10.424, 8.464, 6.002], [9.079, 10.33, 20.669], [2.07, 1.491, 16.906], [1.403, 1.815, 21.024], [6.68, 6.67, 20.252], [10.206, 1.295, 22.901], [3.388, 8.645, 20.364], [6.895, 1.252, 19.733], [3.058, 3.42, 19.592], [6.319, 8.76, 17.365], [6.694, 3.399, 20.4], [10.077, 8.466, 20.498], [10.021, 1.576, 20.298], [6.706, 5.074, 24.29], [8.336, 7.671, 21.122], [4.957, 9.026, 24.654], [4.702, 10.323, 20.786], [4.957, 7.658, 23.184], [4.199, 1.521, 18.441], [3.201, 3.824, 22.704], [6.705, 6.542, 22.895], [10.209, 3.823, 22.707], [10.205, 5.072, 24.292], [3.204, 1.294, 22.898], [3.406, 10.33, 17.488], [4.953, 3.777, 24.654], [1.458, 9.023, 24.656], [4.953, 2.49, 21.149], [10.205, 6.542, 22.899], [3.21, 6.61, 19.462], [1.458, 3.776, 24.666], [1.455, 0.965, 24.716], [8.455, 0.969, 24.715], [6.712, 8.104, 15.526], [8.452, 6.221, 24.713], [6.713, 3.821, 22.706], [4.957, 0.967, 24.708], [4.255, 8.682, 18.46], [4.956, 2.408, 23.183], [6.713, 9.071, 22.701], [3.388, 1.429, 20.372], [1.455, 7.657, 23.181], [1.454, 6.219, 24.714], [8.456, 7.66, 23.182], [3.26, 4.983, 20.714], [6.962, 1.96, 15.398], [2.518, 5.159, 14.995], [8.074, 5.093, 20.472], [5.083, 7.698, 21.114], [10.206, 10.32, 24.287], [0.079, 2.892, 17.001], [4.063, 7.315, 16.392], [5.325, 10.369, 16.845], [3.207, 6.543, 22.899], [6.708, 10.323, 24.286], [10.208, 9.072, 22.7], [1.49, 8.051, 21.044], [6.77, 10.117, 20.762], [10.144, 3.537, 19.232], [1.455, 2.41, 23.19], [8.458, 2.412, 23.188], [3.205, 10.319, 24.285], [8.461, 3.777, 24.665], [6.586, 4.582, 15.5], [5.341, 5.125, 20.613], [3.204, 5.072, 24.29], [6.709, 1.294, 22.896], [7.512, 6.89, 13.18], [4.957, 6.22, 24.716], [8.459, 9.026, 24.657], [3.295, 3.19, 17.512], [3.205, 9.071, 22.699], [10.418, 9.647, 16.275], [2.705, 6.814, 12.313], [2.938, 8.632, 13.658], [6.382, 3.516, 18.519], [8.532, 2.546, 21.126], [9.957, 1.112, 18.188], [4.281, 6.62, 17.848], [6.54, 1.615, 17.622], [4.169, 4.985, 17.549], [1.564, 4.03, 17.402], [5.879, 3.078, 14.924], [8.388, 4.623, 15.465], [1.051, 5.555, 14.573], [6.043, 6.749, 18.23], [10.112, 8.988, 18.634], [1.179, 5.029, 20.938], [6.884, 8.758, 19.371], [6.097, 3.135, 13.169], [2.706, 9.833, 15.693], [8.627, 3.577, 16.8], [1.541, 0.795, 15.118], [10.068, 4.959, 20.275], [0.07, 1.724, 15.367], [8.477, 4.118, 13.801], [4.484, 2.766, 15.844], [10.1, 6.411, 19.511], [2.468, 10.27, 19.418]]}, "structure_after_r2SCAN": {"cell_angstrom": [10.5, 10.5, 30.0], "elements": "O Si Si Si O O O Si O O O O O O O Si O O Si Si O O Si O O Si O O Si O Si O Si O Si O O O Si O O O O O Si Si O O O Si O O O O Si O O Si O O O O O Si O Si O Si Si Si O O O O O Hf O Hf O O Hf Hf Hf Hf Hf O O O Hf O O O O Hf O Hf O O O O O O O O O O O O O Hf O Hf Hf O Hf Hf O O O O Hf Hf O O O Hf O O Hf O Hf Hf Hf O O O Hf O O O O Hf O O O Dy O O O V Dy O O V V V O O O O O O O V V O O O O O", "tags": "11101010011010101100010010001110100001111110111101101010100001010011101011112111111121212122222122121222122212212221111121112221112222112212212111111111111111111111111111", "positions_angstrom": [[2.401, 9.941, 11.699], [6.489, 9.8, 10.396], [9.707, 9.825, 17.613], [6.634, 8.382, 7.541], [3.632, 1.823, 11.345], [3.826, 2.789, 8.856], [0.949, 5.053, 12.87], [9.465, 2.589, 8.309], [0.504, 2.255, 7.845], [9.215, 8.465, 14.237], [0.608, 8.655, 10.372], [0.215, 10.23, 7.803], [6.918, 8.799, 11.599], [9.564, 5.928, 6.122], [4.938, 10.251, 10.486], [0.152, 10.073, 6.167], [0.799, 6.076, 10.491], [7.62, 4.18, 11.266], [8.408, 1.641, 5.872], [4.251, 2.934, 7.317], [5.741, 6.997, 7.543], [7.512, 0.543, 10.485], [5.97, 5.375, 7.464], [7.142, 5.053, 6.4], [6.344, 6.385, 10.926], [5.689, 0.572, 6.134], [8.088, 7.968, 6.998], [10.138, 7.206, 8.432], [1.897, 5.584, 11.593], [1.06, 9.701, 13.95], [6.343, 4.833, 10.495], [8.391, 1.663, 7.507], [3.727, 3.192, 10.462], [6.766, 9.087, 8.984], [2.854, 0.858, 6.18], [1.548, 0.157, 5.508], [4.211, 0.313, 5.464], [1.317, 0.812, 9.986], [10.336, 7.274, 10.028], [2.584, 1.491, 14.192], [5.067, 3.976, 10.909], [10.012, 0.132, 11.554], [2.562, 4.255, 10.878], [4.683, 4.481, 7.017], [0.931, 10.096, 10.978], [8.054, 7.396, 14.577], [8.784, 6.247, 15.549], [9.371, 2.216, 9.88], [3.076, 2.492, 6.255], [7.749, 3.343, 12.634], [10.641, 4.38, 15.462], [6.43, 4.784, 8.9], [8.909, 7.198, 10.816], [9.149, 4.119, 7.913], [7.495, 7.298, 11.605], [2.651, 0.53, 7.79], [8.107, 9.817, 17.346], [9.586, 7.378, 6.899], [9.504, 0.503, 5.474], [8.792, 3.213, 5.474], [6.974, 1.133, 5.284], [4.426, 10.121, 13.038], [6.045, 9.573, 6.629], [3.909, 0.251, 11.667], [5.433, 1.809, 7.171], [8.686, 4.574, 6.419], [1.036, 7.273, 14.833], [8.88, 1.183, 11.038], [0.181, 8.674, 14.854], [1.196, 0.878, 8.424], [8.534, 1.986, 12.383], [10.424, 8.464, 6.002], [9.291, 10.017, 20.68], [2.276, 1.214, 16.951], [1.604, 1.503, 21.024], [6.883, 6.345, 20.274], [10.412, 0.956, 22.896], [3.578, 8.32, 20.374], [7.091, 0.932, 19.708], [3.258, 3.123, 19.605], [6.464, 8.451, 17.378], [6.886, 3.064, 20.381], [10.272, 8.164, 20.484], [10.222, 1.262, 20.296], [6.912, 4.735, 24.284], [8.565, 7.332, 21.112], [5.164, 8.687, 24.649], [4.895, 9.998, 20.8], [5.164, 7.319, 23.178], [4.384, 1.184, 18.464], [3.408, 3.484, 22.698], [6.912, 6.202, 22.89], [10.416, 3.484, 22.702], [10.412, 4.733, 24.287], [3.41, 0.955, 22.893], [3.563, 10.017, 17.492], [5.159, 3.437, 24.649], [1.665, 8.683, 24.65], [5.161, 2.154, 21.145], [10.411, 6.203, 22.894], [3.422, 6.293, 19.477], [1.664, 3.436, 24.661], [1.661, 0.626, 24.711], [8.662, 0.63, 24.71], [6.902, 7.924, 15.518], [8.659, 5.881, 24.708], [6.919, 3.482, 22.701], [5.163, 0.628, 24.703], [4.446, 8.378, 18.488], [5.163, 2.068, 23.178], [6.92, 8.732, 22.695], [3.584, 1.104, 20.377], [1.662, 7.318, 23.176], [1.661, 5.88, 24.708], [8.663, 7.32, 23.176], [3.463, 4.682, 20.732], [7.311, 1.852, 15.444], [2.704, 5.066, 14.899], [8.278, 4.767, 20.45], [5.28, 7.369, 21.118], [10.412, 9.98, 24.282], [0.247, 2.713, 17.032], [4.403, 7.107, 16.414], [5.467, 10.05, 16.838], [3.414, 6.204, 22.894], [6.915, 9.983, 24.28], [10.414, 8.732, 22.694], [1.678, 7.725, 21.041], [6.956, 9.816, 20.766], [10.391, 3.24, 19.232], [1.662, 2.071, 23.185], [8.664, 2.072, 23.183], [3.411, 9.98, 24.28], [8.667, 3.438, 24.66], [6.818, 4.444, 15.574], [5.546, 4.796, 20.634], [3.411, 4.732, 24.285], [6.916, 0.954, 22.891], [7.602, 6.799, 13.152], [5.164, 5.88, 24.711], [8.666, 8.686, 24.652], [3.512, 2.906, 17.554], [3.412, 8.732, 22.693], [10.549, 9.455, 16.267], [2.768, 6.777, 12.231], [3.045, 8.559, 13.575], [6.505, 3.195, 18.514], [8.739, 2.227, 21.112], [10.113, 0.846, 18.199], [4.5, 6.335, 17.852], [6.666, 1.29, 17.585], [4.334, 4.726, 17.473], [1.803, 3.779, 17.337], [6.156, 2.928, 15.022], [8.642, 4.524, 15.48], [1.213, 5.434, 14.546], [6.248, 6.431, 18.261], [10.262, 8.704, 18.619], [1.374, 4.733, 20.973], [7.077, 8.451, 19.39], [6.255, 3.07, 13.263], [2.852, 9.594, 15.682], [8.868, 3.531, 16.862], [1.719, 0.623, 15.175], [10.278, 4.655, 20.274], [0.246, 1.545, 15.417], [8.633, 4.105, 13.78], [4.83, 2.448, 15.989], [10.315, 6.081, 19.474], [2.644, 9.946, 19.441]]}, "notes_on_the_results": {"known_limit": "Where our DFT code holds a lanthanide's 4f shell in the core, it uses pslibrary's PAW files with an added f projector. That projector was set by agreement with VASP, so a repeat in VASP isn't wholly independent. "}, "run_times": ["melt and quench of 2 cells with the learned potential PET-MAD, 64 runs (170 atoms): 2,067 to 5,485 s each on 4 vCPUs (AMD EPYC, Intel Xeon).", "r²SCAN relaxation in our DFT code, 127 runs (170 atoms): 118 to 1,572 s each on 16 vCPUs (AMD EPYC, Intel Xeon).", "HSE06 single point in our DFT code, 4 runs (170 atoms): 917 to 1,765 s each on 16 vCPUs (AMD EPYC, Intel Xeon)."]}